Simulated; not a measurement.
{"formula": "SrAu", "space_group": "Pnma", "property": "electric field gradients and quadrupole couplings", "method": {"name": "r²SCAN", "program": "dft", "known_error": "These runs use's own PAW data, which differ from the ground state's."}, "notes": ["The gradients are for atoms at rest. Vzz is the tensor's principal value of largest size. A coupling is the size of eQVzz/h, for the isotope's tabulated quadrupole moment Q (Stone, IAEA, INDC(NDS)-0833, 2021).", "Spin–orbit coupling is left out, which can move the gradients at and beside Au. In our tests it moved some heavy elements' by next to nothing, and Bi's in Bi₂Se₃ by over half."], "caution": "Some of these results are doubtful; see the notes after them.", "structure": {"cell": {"a": 8.036, "b": 4.73, "c": 6.179}, "sites": [["Sr", "4c", 0.1817, 0.25, 0.1343], ["Au", "4c", 0.0388, 0.25, 0.6342]], "relaxed_in": "r²SCAN", "starting_structure": "a calculated one from the Alexandria database"}, "values": {"sites": {"Sr": {"Vzz_1e21_V_per_m2": -3.08, "asymmetry": 0.8, "isotope": "87Sr", "quadrupole_coupling_size_MHz": 22.7, "highest_NQR_line_MHz": 3.58}, "Au": {"Vzz_1e21_V_per_m2": 12.7, "asymmetry": 0.67, "Vzz_axis": "at 89° to its shortest bond (to Au)", "isotope": "197Au", "quadrupole_coupling_size_MHz": 168, "highest_NQR_line_MHz": 89.9}}}, "ground_state": {"method": "r²SCAN", "program": "dft", "energy_above_hull_meV_per_atom": 0, "magnetic_order": "none"}, "notes_on_the_results": {"notes": ["By Löwdin's projections in the DFT code, Au's d orbitals hold 9.71 electrons, and dxy + dx²−y² − (dxz + dyz)/2 − dz² is −0.01, with z along the axis of Vzz. These counts move charge from anions to cations, so they compare only between sites with like neighbours, and to about 0.03 electron. A positive imbalance makes Vzz more positive, but uneven p orbitals, which aren't counted, often outweigh it.", "The gradient at Au is less sure than the known error says. Those of linear gold(I) were 11 to 38% too small, and those of square-planar gold(III) up to 1.9 mm/s off, most of all where the measured one is near zero.", "At Sr, a coarser mesh of k-points may change the gradient by up to a quarter, or by 0.04 × 10²¹ V/m² where it is small."]}, "run_times": {"this_property": ["r²SCAN single point with electric field gradients (8 atoms, 1,620 k-points): 2.9 min on 4 vCPUs (Intel Xeon).", "r²SCAN single point with electric field gradients on a coarser k-mesh as a check (8 atoms, 800 k-points): 83 s on 4 vCPUs (Intel Xeon).", "r²SCAN single point (8 atoms, 378 k-points): 48 s on 4 vCPUs (Intel Xeon).", "Together these used 20 vCPU-minutes."]}}